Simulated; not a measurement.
{"formula": "NaAgNpCl6", "space_group": "P-31c", "property": "Bader charges", "method": {"name": "r²SCAN+U (U = 1 eV on Np), with Bader's analysis of the density", "program": "our DFT code", "known_error": "In our tests on over 100 crystals, our DFT code's and VASP's mean charges of an element differed by 0.01 e in the median, and by about 0.3 e at most, in perchlorates, where our DFT code's match a calculation with all the electrons."}, "notes": ["A Bader charge is not an oxidation state: in a salt it's usually smaller, and in an alloy it also counts how the atoms share the space.", "Our own script averages the atoms' charges, and gives any maximum of the density on a bond between two like atoms of a non-metal or metalloid to those atoms.", "The values leave out spin–orbit coupling.", "The remaining notes are on the crystal's structure and ground state.", "The ground state's moments on neptunium are the spins alone, without the orbital moments that spin–orbit coupling brings. The real moments on neptunium, and their order, may be quite different, or they may vanish.", "With spin–orbit coupling a gap in r²SCAN+U is usually too narrow, so it needn't be nearer the real one than the gap without.", "r²SCAN+U can choose the wrong magnetic order, or give one to a crystal that really has none."], "caution": "The crystal's structure or ground state is in some doubt; see the notes after the results.", "values": {"mean_charges_e": {"Na": 0.88, "Ag": 0.69, "Np": 2.35, "Cl": -0.65}, "mean_basin_volumes_Å3": {"Na": 9.1, "Ag": 20.2, "Np": 18.4, "Cl": 32.1}}, "structure": {"cell": {"a": 6.837, "c": 11.953}, "sites": [["Na", "2c", "1/3", "2/3", 0.25], ["Ag", "2b", 0, 0, 0], ["Np", "2d", "2/3", "1/3", 0.25], ["Cl", "12i", 0.0183, 0.3494, 0.6257]], "relaxed_in": "r²SCAN+U (U = 1 eV on Np)", "starting_structure": "a calculated one from the Alexandria database"}, "ground_state": {"method": "r²SCAN+U", "program": "our DFT code", "energy_above_hull_meV_per_atom": 5, "magnetic_order": "ferromagnetic", "kind_of_order_is_decided_in_this_method": false}, "notes_on_the_results": {"notes": ["The remaining notes are on the crystal's structure and ground state.", "The magnetic order is undecided, since the lowest states are too close to rank with confidence."]}, "run_times": {"this_property": ["Our DFT code, r²SCAN+U single point with Bader charges (18 atoms, 96 k-points, spin-polarised): 59 s on 16 vCPUs (Intel Xeon)."]}}